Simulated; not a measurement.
{"formula": "ZrTi7N8", "space_group": "Fm-3m", "property": "lattice thermal conductivity", "of": {"temperature_K": 300}, "method": {"name": "the phonons' Boltzmann equation with three-phonon, four-phonon and isotope scattering but none by electrons, and wave-like tunnelling between branches, on forces from r²SCAN", "program": "The DFT code, phono3py 4.13 and FourPhonon 1.3, with our own scripts for the force constants", "known_error": "In our test on six metals, against the lattice's part in published calculations that have the electrons' scattering, three came within 15% and three were about 2 to 4 times too high, and four carbides and nitrides that we checked for their high values were 4 to 9 times too high."}, "notes": ["The conductivity is the ordered model's. Scattering by disorder is left out, so the disordered alloy's may be several times lower, above all where it mixes unlike masses.", "The conductivity is a mean over directions, for the perfect lattice as it is at 0 K, whether or not that survives to this temperature.", "The force constants were fitted to the forces in 40 randomly displaced supercells, without the long-range forces of Born charges, which need a gap.", "In r²SCAN the crystal has no gap, or one of under 0.1 eV. Heat that electrons carry, which is most of a good metal's, is left out, and so is their scattering of phonons. In our test, InAs, InSb and black phosphorus, whose calculated gaps are under 0.1 eV, came within 13% of their measured conductivities. Cu, TiC and θ-TaN came within 15% of the lattice's part in published calculations that have that scattering, but W was 4 times as high. Al was about 2 to 3.5 times as high as published even without it. TiN, HfN, TaC and NbC, which were checked for their high values, were 4 to 9 times as high as published lattice parts.", "The strongest bonds set the cubic forces' share, which says little of a loosely held atom.", "The carriers' medians are weighted by the heat that each mode carries, and that of the free path needn't be the product of the other two. These medians follow whichever modes still carry the heat, so more scattering can raise them.", "Branches are counted from the lowest at each wavevector.", "The phonons' mesh has 343 wavevectors, and a listed mode's share of the heat is that of all its equivalent wavevectors together. The modes nearest Γ also stand for the longer waves that the mesh misses, so their shares, and those of the lowest frequencies, depend on the mesh.", "Tunnelling between branches is in the conductivity, and is left out of the shares of the heat and of the medians. Tunnelling isn't calculated again for any figure in grains, with one isotope or without four-phonon scattering.", "The grains' walls are taken to scatter every phonon.", "This cell is nearly made up of copies of a smaller one, whose branches it folds together, so tunnelling's share isn't settled. In our test, on structures that a learned potential relaxed and with its forces, practically pure MgO, Si and AlN in cells of 16 to 64 atoms got 11 to 25% less conductivity than in their own cells, and up to 22% of it counted as tunnelling, against under 1%.", "The heat capacity and the diffusivity too are the vibrations' alone.", "The supercells' electrons are smeared by 0.2 eV, which weakens any anomaly that comes from the Fermi surface.", "Wavevectors q are in the reciprocal axes of the conventional cell."], "caution": "Some of these results are doubtful; see the notes after them.", "values": {"conductivity_W_per_m_K": 37, "isotopically_pure_conductivity_W_per_m_K": 42, "conductivity_in_100_nm_grains_W_per_m_K": 14, "lattice_thermal_diffusivity_mm2_per_s": 12, "isochoric_heat_capacity_MJ_per_m3_K": 3.16, "heat_carriers": {"median_free_path_nm": 210, "median_speed_km_per_s": 5.2, "median_lifetime_ps": 36, "percent_of_heat_capacity_that_carries_half_the_heat": 0.5}, "frequency_below_which_heat_is_carried_cm-1": {"50%": 140, "90%": 180}, "percent_of_heat_by_frequency_cm-1": {"0 to 75": 14, "75 to 100": 17, "100 to 125": 5, "125 to 150": 28, "150 to 175": 25, "175 to 200": 6, "200 to 225": 2, "over 225": 3}, "percent_of_heat_by_branch": {"1": 26, "2": 20, "3": 41, "4": 3, "5": 1, "6": 2, "7 to 48": 8}, "modes_that_carry_the_most_heat": [{"branch": 3, "at": "q = (1/7, 1/7, 1/7)", "equivalent_wavevectors": 8, "frequency_cm-1": 85, "speed_km_per_s": 8.9, "lifetime_ps": 55, "percent_of_heat": 13.3}, {"branch": 3, "at": "q = (3/7, 1/7, 1/7)", "equivalent_wavevectors": 24, "frequency_cm-1": 161, "speed_km_per_s": 7.3, "lifetime_ps": 34, "percent_of_heat": 11.4}, {"branch": 3, "at": "q = (2/7, 2/7, 0)", "equivalent_wavevectors": 12, "frequency_cm-1": 140, "speed_km_per_s": 8.5, "lifetime_ps": 43, "percent_of_heat": 10.4}, {"branch": 1, "at": "q = (2/7, 0, 0)", "equivalent_wavevectors": 6, "frequency_cm-1": 61, "speed_km_per_s": 5.3, "lifetime_ps": 93, "percent_of_heat": 5.6}, {"branch": 2, "at": "q = (2/7, 0, 0)", "equivalent_wavevectors": 6, "frequency_cm-1": 61, "speed_km_per_s": 5.3, "lifetime_ps": 93, "percent_of_heat": 5.6}, {"branch": 1, "at": "q = (4/7, 2/7, 0)", "equivalent_wavevectors": 24, "frequency_cm-1": 128, "speed_km_per_s": 4.5, "lifetime_ps": 42, "percent_of_heat": 4.7}, {"branch": 3, "at": "q = (2/7, 2/7, 2/7)", "equivalent_wavevectors": 8, "frequency_cm-1": 168, "speed_km_per_s": 7.8, "lifetime_ps": 37, "percent_of_heat": 4.5}, {"branch": 1, "at": "q = (2/7, 2/7, 0)", "equivalent_wavevectors": 12, "frequency_cm-1": 84, "speed_km_per_s": 5.0, "lifetime_ps": 41, "percent_of_heat": 3.8}], "heat_capacity_weighted_anharmonic_linewidth_percent_of_frequency": 1.3, "cubic_forces_at_classical_thermal_displacements_percent_of_harmonic": 14, "four_phonon_percent_of_heat_carrying_phonons_scattering": 14, "tunnelling_percent_of_conductivity": null}, "structure": {"cell": {"a": 8.569}, "sites": [["Zr", "4a", 0, 0, 0], ["Ti", "4b", 0.5, 0.5, 0.5], ["Ti", "24d", 0, 0.25, 0.25], ["N", "8c", 0.25, 0.25, 0.25], ["N", "24e", 0.2561, 0, 0]], "relaxed_in": "r²SCAN", "starting_structure": "an ordered model of a disordered alloy, made by putting other elements into a structure from the Materials Project or the Crystallography Open Database and relaxing it with the learned potential PET-OMat"}, "ground_state": {"method": "r²SCAN", "program": "dft", "energy_above_hull_meV_per_atom": 33, "magnetic_order": "none"}, "notes_on_the_results": {"notes": ["Its phonons live so long that scattering by electrons, which is left out, may well dominate. So the conductivity may be several times too high, and fall too fast with temperature.", "The conductivity would be 19% higher without four-phonon scattering, and 1% higher in the relaxation-time approximation.", "Our own correction for the longest sound waves, which phono3py's mesh samples poorly, gives 16% of the conductivity.", "A separate calculation of its harmonic spectrum, by frozen waves, found no imaginary mode at its own wavevectors."]}, "run_times": {"this_property": ["Drawing of randomly displaced supercells: 1 s on 4 vCPUs (AMD EPYC).", "r²SCAN single point, 44 runs: from 19 s (48 atoms, 36 k-points) to 2.0 min (80 atoms, 4×4×4 k-mesh) on 16 vCPUs (AMD EPYC), summing to 29 min.", "phono3py and FourPhonon, phonon Boltzmann transport with three-phonon scattering and randomly sampled four-phonon processes, after a fit of force constants to given forces (16 atoms, 343 three-phonon q-points): 54 s on 16 vCPUs (AMD EPYC).", "Together these used 8.1 vCPU-hours."]}}